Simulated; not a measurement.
{"material": "amorphous SiO₂/largely crystalline HfO₂ with an oxide layer of 75% P and 25% Pr", "family": "dipole layers between amorphous silica and largely crystalline hafnia", "design": {"dopant": "P", "codopant": "Pr", "share": 25}, "added_cations_1e14_per_cm2": {"P": 5.44, "Pr": 1.81}, "method": "Learned potentials made this structure. NEP89 quenched the two films, and PET-MAD relaxed them, and then, with every mass set to 25 u, melted the middle of the stack at 5000 K, held it at 3200 K for 4.5 ps, cooled it to 1400 K in 9 ps and then to 100 K, and relaxed it. r²SCAN in our DFT code at 500 eV (PAW, Γ point, dipole correction) then relaxed it for up to 12 steps, towards 0.12 eV/Å. Atoms tagged 0 stayed where the potentials put them, and those tagged 2 moved as one body. The undoped stacks' and crystalline oxides' values were calculated beforehand in our DFT code, with the same PAW files. A threshold shift is the vacuum step of a blank, which is the same stack with a layer of HfO₂, less this stack's. The learned potential is poor for open 4f shells, so it melted La in place of Pr, and only the DFT relaxation tells the two apart. There Pr is trivalent, with its 4f electrons held in the core, so their levels are left out of the gap. In trials with P alone, no chain of bonds joined the silica to the hafnia in 3 of 16 cells. The shift of such a cell is that of two separate faces with the oxide between them, and not of a bonded gate stack.", "check_against_measurements": "This method missed its check: for six elements, differences between mean shifts were 0.32 V off, where 0.25 was allowed and predicting no change gives 0.44. That supports a large change's direction, and not its size. The other quantities are unchecked. No measured shift was compared for P. No measured shift was compared for Pr.", "limits": "There is no silicon channel, gate metal or fixed charge, and the layer was put at the interface by hand. The potentials have no explicit long-range electrostatics. PET-MAD's energies favour large dipoles more than r²SCAN's do, so it probably exaggerates differences between layers. The slab's free faces can set its gap. The melt's height is fixed by an assumed volume for each oxide, which the added thickness mostly repeats.", "note": "This is one small glass. Its step scatters from glass to glass by 0.6 to 1.2 V, depending on the layer, so only the mean of many is a prediction. A state's shares are as our DFT code divides it among the atoms, and another division would give other shares.", "caution": "Some of these results are doubtful; see the notes after them.", "zero_of_the_shifts": "The blank only adds HfO₂ to HfO₂, which should shift nothing, yet its vacuum step lies 0.26 ± 0.05 V from that of the stack with no layer, for an unknown cause. So the zero of these shifts is unsure by about that much, and those from the blank were mostly more negative than the measured ones.", "threshold_shift_of_all_cells_V": {"mean": -0.481, "standard_error": 0.098, "cells": 127, "mean_from_the_stack_with_no_layer": -0.208}, "r2SCAN": {"vacuum_step_hafnia_less_silica_eV": -0.405, "slab_gap_eV": 3.996, "highest_filled_state_shares": {"O": 0.96, "Si": 0.0, "Hf": 0.04, "P": 0.0, "Pr": 0.0}, "lowest_empty_state_shares": {"O": 0.37, "Si": 0.0, "Hf": 0.54, "P": 0.01, "Pr": 0.09}, "threshold_shift_V": -0.766, "largest_force_left_eV_per_angstrom": 1.081, "dopants": {"P": {"effective_coordination_number": 3.87, "oxygen_bond_angstrom": 1.537, "share_of_its_oxygens_on_Si": 0.13, "share_of_its_oxygens_on_Hf": 0.65}, "Pr": {"effective_coordination_number": 4.9, "oxygen_bond_angstrom": 2.375, "share_of_its_oxygens_on_Si": 0.1, "share_of_its_oxygens_on_Hf": 0.7}}, "Si_O_Si_bridges": 47, "oxygens_on_one_Si": 3, "O_O_bonds": 0}, "structure_from_the_learned_potentials": {"cell_angstrom": [10.5, 10.5, 30.0], "elements": "O O O O O Si Si O O O O O O O Si O O Si O O O Si Si Si Si O O Si O O O Si O Si O O O O O O O Si O O O Si O Si O O Si Si O O Si O Si O O Si Si O O O Si O Si O O Si O Si Hf Hf Hf Hf Hf O O O O Hf O O Hf O Hf Hf Hf O O O O Hf O Hf O O O O O O O O O O O O O O O Hf Hf O Hf O Hf O O O Hf O Hf O O O O Hf O Hf O Hf Hf Hf O O O O O O O O O Hf O P P O O P O O O O O O Pr P O O P O O O O O O Pr O P", "tags": "11101111001111100001111010001011000001101101100001000001001011000110000121212121212221212211122211122221221121121221221211112211111121221221221111111111111111111111111111", "positions_angstrom": [[3.108, 8.647, 12.567], [2.264, 7.598, 10.356], [2.218, 4.547, 9.951], [6.349, 4.383, 5.694], [6.922, 9.007, 9.183], [3.167, 7.228, 11.681], [1.997, 4.444, 11.556], [4.658, 7.142, 11.089], [3.03, 7.819, 6.046], [0.044, 4.913, 8.424], [10.428, 0.174, 10.024], [8.183, 3.555, 12.073], [8.151, 10.19, 11.286], [6.3, 5.149, 11.434], [2.936, 10.156, 11.989], [4.617, 9.996, 6.215], [5.6, 1.878, 5.7], [1.66, 4.864, 8.481], [2.139, 3.711, 7.448], [2.463, 5.859, 12.213], [7.28, 7.651, 11.391], [6.715, 3.619, 11.364], [2.464, 8.852, 9.358], [7.954, 4.515, 5.958], [6.14, 6.609, 10.836], [3.749, 8.804, 8.395], [10.024, 2.492, 7.38], [2.183, 3.877, 5.828], [6.632, 2.978, 9.861], [4.959, 3.397, 7.773], [1.836, 0.48, 12.937], [9.636, 3.192, 11.414], [3.728, 3.622, 5.398], [8.817, 10.15, 6.094], [9.662, 0.844, 5.363], [1.021, 2.878, 5.232], [1.15, 9.013, 8.393], [5.62, 2.803, 12.264], [6.4, 6.466, 9.234], [2.187, 6.271, 7.885], [0.412, 4.108, 11.802], [4.199, 2.266, 11.665], [5.723, 0.973, 8.173], [9.369, 8.432, 9.79], [2.644, 10.118, 10.406], [6.803, 7.678, 8.245], [1.872, 5.429, 5.419], [10.202, 9.527, 8.877], [5.679, 7.827, 7.076], [5.364, 1.854, 16.081], [5.149, 3.364, 6.146], [10.038, 2.383, 5.752], [9.385, 9.998, 7.596], [8.171, 4.303, 7.574], [5.798, 0.552, 6.591], [4.23, 2.167, 10.049], [9.48, 3.697, 8.322], [8.848, 3.365, 5.212], [4.125, 0.741, 12.296], [4.233, 8.568, 6.881], [7.916, 8.807, 10.457], [9.347, 3.15, 9.826], [7.244, 10.468, 6.211], [8.555, 5.945, 5.442], [9.135, 7.288, 6.161], [2.944, 3.21, 12.093], [5.408, 2.372, 8.946], [8.223, 7.359, 7.52], [0.26, 7.228, 6.339], [1.817, 6.752, 6.374], [8.934, 8.699, 5.36], [9.68, 0.203, 11.462], [0.918, 1.393, 24.352], [3.725, 5.772, 17.433], [3.513, 3.144, 23.267], [8.985, 9.293, 19.271], [8.761, 6.643, 23.244], [3.736, 3.146, 21.155], [2.396, 4.892, 22.971], [3.436, 6.57, 21.034], [7.641, 4.894, 22.959], [2.746, 0.1, 19.359], [4.884, 3.148, 24.74], [7.326, 10.138, 24.777], [6.178, 1.392, 24.363], [2.073, 0.15, 17.45], [3.514, 6.645, 23.264], [7.753, 3.29, 19.462], [8.759, 10.143, 23.243], [2.07, 3.141, 24.788], [2.859, 8.653, 19.612], [1.748, 2.243, 15.891], [3.858, 4.888, 15.58], [6.178, 4.893, 24.36], [10.128, 3.143, 24.719], [0.922, 4.891, 24.354], [6.311, 4.794, 14.977], [1.078, 5.09, 19.789], [4.123, 4.457, 18.779], [4.923, 1.4, 22.782], [4.923, 8.394, 22.78], [7.327, 6.644, 24.775], [2.068, 6.644, 24.78], [4.09, 10.304, 21.098], [7.642, 8.393, 22.956], [10.17, 1.397, 22.762], [6.201, 3.515, 20.769], [8.942, 10.214, 20.99], [10.171, 8.397, 22.764], [6.119, 6.738, 20.832], [7.296, 2.568, 17.608], [6.18, 8.391, 24.359], [1.594, 7.065, 19.67], [7.326, 3.144, 24.777], [0.922, 8.394, 24.351], [4.758, 7.107, 18.64], [3.511, 10.146, 23.263], [4.882, 10.146, 24.735], [7.589, 7.679, 18.953], [2.067, 10.144, 24.784], [5.929, 8.272, 17.485], [0.016, 8.152, 19.356], [5.169, 1.694, 20.786], [6.846, 1.345, 19.715], [10.129, 6.644, 24.718], [4.882, 6.645, 24.74], [8.96, 2.858, 20.996], [4.673, 8.327, 20.523], [1.43, 0.354, 20.692], [5.974, 0.936, 17.85], [8.625, 6.592, 20.952], [4.69, 4.868, 20.613], [8.759, 3.144, 23.244], [10.239, 1.306, 20.643], [2.395, 1.396, 22.969], [10.17, 4.892, 22.766], [4.776, 6.403, 13.684], [2.397, 8.397, 22.97], [4.921, 4.898, 22.781], [4.292, 1.411, 18.928], [10.126, 10.149, 24.717], [7.642, 1.393, 22.965], [10.293, 9.735, 12.697], [0.306, 0.566, 16.674], [4.93, 9.851, 16.775], [0.494, 4.003, 18.91], [0.673, 3.35, 16.113], [9.514, 4.177, 18.681], [2.071, 6.704, 17.854], [8.063, 9.66, 16.13], [1.203, 4.12, 17.459], [7.325, 8.374, 15.826], [9.563, 9.439, 16.375], [5.206, 6.731, 16.206], [9.874, 1.698, 11.966], [7.546, 9.948, 17.644], [7.457, 2.859, 15.384], [7.449, 6.529, 20.03], [9.964, 2.476, 16.617], [7.184, 5.273, 19.204], [0.641, 10.441, 13.832], [5.641, 9.447, 19.201], [0.875, 2.633, 19.45], [0.325, 4.29, 15.046], [10.297, 0.981, 14.517], [1.34, 9.704, 14.966], [7.729, 0.386, 15.326], [3.599, 0.708, 15.472], [9.933, 0.455, 18.614], [5.056, 5.693, 14.946]]}, "structure_after_r2SCAN": {"cell_angstrom": [10.5, 10.5, 30.0], "elements": "O O O O O Si Si O O O O O O O Si O O Si O O O Si Si Si Si O O Si O O O Si O Si O O O O O O O Si O O O Si O Si O O Si Si O O Si O Si O O Si Si O O O Si O Si O O Si O Si Hf Hf Hf Hf Hf O O O O Hf O O Hf O Hf Hf Hf O O O O Hf O Hf O O O O O O O O O O O O O O O Hf Hf O Hf O Hf O O O Hf O Hf O O O O Hf O Hf O Hf Hf Hf O O O O O O O O O Hf O P P O O P O O O O O O Pr P O O P O O O O O O Pr O P", "tags": "11101111001111100001111010001011000001101101100001000001001011000110000121212121212221212211122211122221221121121221221211112211111121221221221111111111111111111111111111", "positions_angstrom": [[3.214, 8.76, 12.471], [2.311, 7.642, 10.432], [2.21, 4.496, 9.929], [6.349, 4.383, 5.694], [6.879, 9.017, 9.151], [3.259, 7.203, 11.836], [1.89, 4.489, 11.518], [4.624, 7.072, 10.933], [3.03, 7.819, 6.046], [0.044, 4.913, 8.424], [10.356, 0.27, 9.933], [8.109, 3.509, 12.053], [8.037, 10.296, 11.175], [6.332, 5.196, 11.464], [2.891, 10.194, 11.918], [4.617, 9.996, 6.215], [5.6, 1.878, 5.7], [1.66, 4.864, 8.481], [2.139, 3.711, 7.448], [2.23, 5.908, 12.132], [7.22, 7.706, 11.371], [6.67, 3.651, 11.324], [2.47, 8.837, 9.389], [7.954, 4.515, 5.958], [6.127, 6.629, 10.781], [3.749, 8.804, 8.395], [10.024, 2.492, 7.38], [2.183, 3.877, 5.828], [6.591, 2.989, 9.848], [4.959, 3.397, 7.773], [1.681, 0.272, 12.932], [9.574, 3.156, 11.413], [3.728, 3.622, 5.398], [8.817, 10.15, 6.094], [9.662, 0.844, 5.363], [1.021, 2.878, 5.232], [1.15, 9.013, 8.393], [5.537, 2.886, 12.255], [6.474, 6.431, 9.207], [2.187, 6.271, 7.885], [0.337, 4.076, 11.753], [4.099, 2.34, 11.646], [5.723, 0.973, 8.173], [9.333, 8.477, 9.81], [2.582, 10.206, 10.339], [6.803, 7.678, 8.245], [1.872, 5.429, 5.419], [10.202, 9.527, 8.877], [5.679, 7.827, 7.076], [4.44, 2.167, 15.608], [5.149, 3.364, 6.146], [10.038, 2.383, 5.752], [9.385, 9.998, 7.596], [8.171, 4.303, 7.574], [5.798, 0.552, 6.591], [4.18, 2.223, 10.038], [9.48, 3.697, 8.322], [8.848, 3.365, 5.212], [3.962, 0.863, 12.3], [4.233, 8.568, 6.881], [7.862, 8.858, 10.435], [9.301, 3.124, 9.816], [7.244, 10.468, 6.211], [8.555, 5.945, 5.442], [9.135, 7.288, 6.161], [2.871, 3.288, 12.112], [5.374, 2.365, 8.941], [8.223, 7.359, 7.52], [0.26, 7.228, 6.339], [1.817, 6.752, 6.374], [8.934, 8.699, 5.36], [9.591, 0.24, 11.354], [-0.283, 1.951, 23.926], [2.652, 6.366, 16.96], [2.311, 3.701, 22.841], [7.906, 9.777, 18.898], [7.559, 7.201, 22.818], [2.534, 3.687, 20.71], [1.195, 5.45, 22.546], [2.272, 7.12, 20.585], [6.44, 5.452, 22.533], [1.594, 0.62, 18.989], [3.682, 3.705, 24.315], [6.124, 10.695, 24.351], [4.976, 1.949, 23.937], [0.92, 0.587, 17.06], [2.312, 7.203, 22.838], [6.594, 3.807, 19.038], [7.557, 10.701, 22.817], [0.868, 3.698, 24.362], [1.787, 9.183, 19.131], [0.711, 2.767, 15.665], [2.978, 5.347, 15.14], [4.976, 5.451, 23.935], [8.926, 3.7, 24.293], [-0.279, 5.448, 23.928], [5.479, 5.238, 14.736], [-0.163, 5.633, 19.344], [2.941, 5.053, 18.317], [3.721, 1.957, 22.356], [3.722, 8.951, 22.354], [6.125, 7.201, 24.349], [0.867, 7.201, 24.355], [2.943, 10.849, 20.655], [6.441, 8.95, 22.53], [8.968, 1.954, 22.336], [5.002, 4.077, 20.293], [7.796, 10.758, 20.583], [8.969, 8.955, 22.338], [4.968, 7.259, 20.349], [6.217, 2.992, 17.23], [4.978, 8.948, 23.933], [0.528, 7.579, 19.253], [6.124, 3.702, 24.351], [-0.28, 8.952, 23.926], [3.667, 7.669, 18.137], [2.31, 10.704, 22.838], [3.68, 10.704, 24.31], [6.529, 8.176, 18.502], [0.866, 10.702, 24.359], [4.925, 8.775, 17.042], [-1.02, 8.727, 19.059], [3.994, 2.247, 20.373], [5.693, 1.869, 19.37], [8.927, 7.202, 24.292], [3.681, 7.202, 24.314], [7.801, 3.411, 20.563], [3.573, 8.884, 20.084], [0.265, 0.874, 20.307], [4.905, 1.381, 17.505], [7.468, 7.149, 20.547], [3.468, 5.393, 20.191], [7.558, 3.702, 22.818], [9.085, 1.853, 20.248], [1.193, 1.953, 22.543], [8.969, 5.449, 22.34], [4.144, 6.674, 13.256], [1.196, 8.955, 22.545], [3.719, 5.456, 22.355], [3.166, 1.896, 18.485], [8.925, 10.707, 24.292], [6.44, 1.95, 22.54], [10.136, 9.56, 12.398], [-0.829, 1.116, 16.407], [3.844, 10.292, 16.436], [-0.672, 4.521, 18.447], [-0.346, 3.879, 15.632], [8.345, 4.599, 18.188], [0.965, 7.176, 17.44], [7.244, 10.06, 15.814], [-0.014, 4.694, 16.996], [6.398, 8.883, 15.387], [8.662, 9.724, 16.35], [4.262, 7.244, 15.731], [9.823, 1.675, 12.018], [6.5, 10.443, 17.206], [6.446, 3.176, 14.979], [6.322, 7.049, 19.591], [8.865, 2.988, 15.914], [6.102, 5.796, 18.758], [0.53, 9.838, 13.661], [4.664, 9.945, 18.83], [-0.245, 3.154, 18.976], [-0.508, 4.774, 14.506], [10.361, 0.437, 14.519], [1.166, 8.744, 14.422], [7.311, 0.834, 14.987], [2.467, 1.184, 15.216], [8.75, 1.05, 18.268], [4.23, 6.081, 14.633]]}, "notes_on_the_results": {"known_limit": "Where our DFT code holds a lanthanide's 4f shell in the core, it uses pslibrary's PAW files with an added f projector. That projector was set by agreement with VASP, so a repeat in VASP isn't wholly independent. "}, "run_times": ["melt and quench of 2 cells with the learned potential PET-MAD, 64 runs (170 atoms): 2,153 to 7,219 s each on 4 vCPUs (AMD EPYC, Intel Xeon).", "r²SCAN relaxation in our DFT code, 128 runs (170 atoms): 154 to 1,458 s each on 16 vCPUs (AMD EPYC, Intel Xeon).", "HSE06 single point in our DFT code, 4 runs (170 atoms): 589 to 889 s each on 16 vCPUs (AMD EPYC, Intel Xeon)."]}